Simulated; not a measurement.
{"formula": "NiPd2Te2", "space_group": "Ibam", "property": "dilute substitutional solute", "of": {"solute": "V"}, "method": {"name": "r²SCAN supercell, relaxed in a fixed cell and corrected for its strain", "program": "dft", "known_error": "In pure non-magnetic metals, plain r²SCAN missed 22 measured heats of solution by 0.13 eV on average and up to 0.5, 32 changes of volume by 0.6 Å³ and up to 3.8, with transition metals' the worst, and 18 bindings with a vacancy by 0.07 eV and up to 0.2, and all three heats at saturation were 0.3 to 0.7 eV too high; no compound was checked."}, "notes": ["One atom of V took the place of one of Pd or Ni or Te in a supercell of 50 atoms that repeats every 10.1 Å, and the atoms were relaxed in the fixed cell. Each of three unlike sites was calculated.", "The values leave out spin–orbit coupling."], "values": {"replaces": "Pd", "heat_of_solution_from_its_element_eV": -0.61, "chemical_potential_of_the_replaced_atom_for_that_heat_from_its_element_eV": -0.42, "heat_of_solution_at_saturation_eV": 0.34, "change_of_volume_Å3_per_solute_atom": 0.9, "solute_moment_μB": 1.9}, "structure": {"cell": {"a": 6.36, "b": 11.462, "c": 5.123}, "sites": [["Ni", "4a", 0, 0, 0.25], ["Pd", "8j", 0.132, 0.3953, 0], ["Te", "8j", 0.2213, 0.1441, 0]], "relaxed_in": "r²SCAN", "starting_structure": "a calculated one from the Materials Project"}, "ground_state": {"method": "r²SCAN", "program": "dft", "energy_above_hull_meV_per_atom": 21, "magnetic_order": "none"}, "notes_on_the_results": {"notes": ["Its heat of solution on Pd is −0.61 eV, counted from bcc V (space group Im-3m), so dissolving it gives off heat. By these energies the host lies above a mixture of other phases, and so can't grow in equilibrium. The conditions that those would set stand in for its growth, and of them the one that favours the solute most is taken, with a chemical potential, counted from the element at 0 K, of −0.42 eV for Pd, in equilibrium with solid Ni₃Te₂ (structure by analogy), solid Pd₃Te₂ from OQMD and solid Ni₃Te₄ (structure by analogy). The heat would be −0.04 eV on Ni and 0.62 eV on Te, in the growth that favours each. So those differences needn't be site preferences. The V prefers the site of Pd to that of Ni by 0.57 eV where the host is grown poorest in Pd or Ni or Te. At saturation the heat on Pd is 0.34 eV, with chemical potentials, counted from the elements at 0 K, of −0.92 eV for V and −0.39 eV for Pd, in equilibrium with elemental Ni, solid Ni₃Te₂ (structure by analogy), solid Pd₃Te₂ from OQMD and solid Ni₂VTe₃ (structure by analogy). That heat depends on how stable solid Ni₃Te₂, solid Pd₃Te₂ and solid Ni₂VTe₃ really are, for which only a predicted structure was used. The higher the heat at saturation, the less dissolves. The host lies 21 meV per atom above its competing phases of other formulas, and is taken as level with them for the chemical potentials, which is a convention: setting them by the host and some of those phases could move a heat by many times that much.", "With the V on Pd, relaxing moves the nearest atoms: 5 Te by 0.06 Å inwards on average; 2 Ni by 0.02 Å outwards; 3 Pd by 0.06 Å outwards on average. The V ends 0.08 Å off the site, and as nearest neighbours has 5 Te at 2.65 to 2.86 Å, 2 Ni at 2.87 Å and 3 Pd at 2.96 to 3.18 Å. By the cell's stress and the host's bulk modulus, each atom of V would swell the crystal by 0.9 Å³, or 5% of a mean atom's volume. The V has a moment of 1.95 μB. A real solute's may fluctuate or be screened, which this calculation can't show, and its size and heat depend on it. The cell has a net moment of 1.66 μB, along the solute's.", "On Ni the V would change the volume by +5.9 Å³, has a moment of 1.19 μB, and has 2 Ni at 2.57 Å, 4 Te at 2.58 Å and 4 Pd at 2.95 Å. On Te it would change the volume by −8.0 Å³, has a moment of 2.16 μB, and has 2 Ni at 2.52 to 2.55 Å and 5 Pd at 2.70 to 2.90 Å.", "No site between the atoms was calculated. Each cell was relaxed again after the V had been pushed 0.3 Å off its place, so that no symmetry could hold it. That gained no more than 0.02 eV. A lower form may still have been missed. Zero-point motion and the entropy of vibrations are left out."]}, "run_times": {"this_property": ["Choice of a supercell: 3 s on 16 vCPUs (AMD EPYC).", "r²SCAN single point, 9 runs: from 11 s (10 atoms, 750 k-points) to 16 min (50 atoms, 150 k-points, spin-polarised) on 16 vCPUs, summing to 43 min.", "r²SCAN relaxation in a fixed cell, 12 runs (50 atoms, 18 k-points): from 30 s (4 steps) to 7.0 min (spin-polarised, 6 steps) on 16 vCPUs, summing to 34 min.", "Together these used 21 vCPU-hours.", "Its runs, timed or not, include those on the perfect crystal, but not any shared ones behind its elements' energies and its competing phases."]}}